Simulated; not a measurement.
{"formula": "Ti2S", "space_group": "Pnma", "property": "band gap", "method": {"name": "HSE06, without phonons or spin–orbit coupling", "program": "dft", "known_error": "In our tests HSE06 closed several narrow gaps, of up to 0.3 eV, and an optical one of 0.75 eV. A zero can also be false where the real crystal has a lower symmetry."}, "notes": ["The calculation keeps the crystal's symmetry, so it could miss a gap that needs orbitals or charges to order, or atoms to pair."], "structure": {"cell": {"a": 17.208, "b": 3.339, "c": 9.15}, "sites": [["Ti", "4c", 0.0118, 0.25, 0.1168], ["Ti", "4c", 0.1109, 0.25, 0.8406], ["Ti", "4c", 0.1587, 0.25, 0.5345], ["Ti", "4c", 0.267, 0.25, 0.2575], ["Ti", "4c", 0.3508, 0.25, 0.5861], ["Ti", "4c", 0.4695, 0.25, 0.8846], ["S", "4c", 0.1259, 0.25, 0.28], ["S", "4c", 0.2388, 0.25, 0.9713], ["S", "4c", 0.424, 0.25, 0.1567]], "relaxed_in": "r²SCAN", "starting_structure": "a guess, made by putting other elements into another crystal's structure, and relaxing or resizing it with learned potentials"}, "values": {"band_gap_eV": 0.0}, "measured": ["Measured on Ti2S (Pnnm): band gap 0 eV (metallic, no gap)."], "ground_state": {"method": "r²SCAN", "program": "dft", "energy_above_hull_meV_per_atom": 15, "band_gap_eV": 0.0, "magnetic_order": "none"}, "notes_on_the_results": {"notes": ["The remaining notes are on the crystal's structure and ground state.", "The crystal lies 15 meV per atom above another structure of this formula, a measured one (COD 2310457) in space group Pnnm."]}, "run_times": {"this_property": ["HSE06 single point with band energies (36 atoms, 32 k-points, bands at 10 k-points): 73 s on 32 vCPUs (AMD EPYC).", "HSE06 single point (36 atoms, 32 k-points): 48 s on 32 vCPUs (AMD EPYC).", "Together these used 65 vCPU-minutes."]}}